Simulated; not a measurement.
{"formula": "Ni3Pa2O8", "space_group": "C2/m", "property": "relaxed structure and formation energy", "method": {"name": "r²SCAN+U (U = 2.4 eV on Ni)", "program": "dft", "known_error": "On oxides and halides with a U in our tests, it missed measured formation enthalpies by 0.03 eV per atom and volumes by 1% on average."}, "notes": ["A learned potential took the relaxation's first steps, and DFT finished it. No distortion of lower symmetry was looked for, except any that an order of spins or orbitals brings, so the crystal may be unstable against one.", "The values with spin–orbit coupling rest on a further run, with no atom moved and the spins started along c. All the others leave it out. With Pa to Cm we haven't tested the coupling's effect on the formation energy against measurement, and it can differ much between functionals and between programs.", "The hull is built from a list of measured and predicted phases of these elements, in the same method. Most of those were relaxed by a learned potential and then loosely by DFT, which in a few left the potential's cell as it was.", "The energies of the metals with a U, and of O₂, F₂ and Cl₂, each have a shift that is fitted to measured formation enthalpies.", "A label such as Ni1 counts that element's sites, in the structure's order.", "The formation energy is relative to Ni's fitted energy, tetragonal Pa and O₂'s fitted energy.", "Our list of phases has no other structure of this formula, so none was compared.", "Few compounds of Pa have been made, so a missing competing phase is likelier than usual.", "Protactinium has no stable isotope, so this crystal is radioactive.", "Its gap is called direct or indirect in the zone of the magnetic cell, which is twice as large as the crystal's primitive cell and folds its bands.", "In our tests on oxides of divalent Mn or Ni, the gap in r²SCAN with a U was mostly too narrow, by up to 1.8 eV.", "With spin–orbit coupling a gap in r²SCAN+U is usually too narrow, so it needn't be nearer the real one than the gap without.", "r²SCAN+U can choose the wrong magnetic order, or give one to a crystal that really has none."], "values": {"formation_energy_eV_per_atom": -2.57, "energy_above_hull_meV_per_atom": 128, "band_gap_eV": 2.73, "gap_is_direct": true, "least_direct_gap_eV": 2.73, "density_g_per_cm3": 8.05, "volume_Å3_per_atom": 12.16, "magnetic_order": "antiferromagnetic", "kind_of_order_is_decided_in_this_method": true, "net_moment_μB_per_formula_unit": 0.0, "formation_energy_with_spin_orbit_eV_per_atom": -2.585, "band_gap_with_spin_orbit_eV": 2.58, "dimensions_of_bonding": 3, "is_polar": false, "nearest_neighbours_Å": {"Ni–O": 1.96, "Pa–O": 2.1}, "neighbours": {"Ni1": "6 O (2 at 1.96 and 4 at 2.09 Å) [NiO₆ octahedron, angles 82 to 98°]", "Ni2": "6 O (4 at 2.08 and 2 at 2.29 Å)", "Pa": "7 O at 2.10 to 2.53 Å", "O1": "3 Ni (1 at 1.96 and 2 at 2.08 Å) and 1 Pa at 2.20 Å", "O2": "2 Pa at 2.10 and 2.53 Å and 2 Ni at 2.29 Å", "O3": "2 Ni at 2.08 and 2.09 Å and 2 Pa at 2.17 and 2.36 Å"}, "shortest_distances_of_other_pairs_Å": {"Ni–Pa": 2.87, "Ni–Ni": 2.91, "Pa–Pa": 3.64}, "lowest_mixture_of_other_formulas": [{"formula": "Pa2O5", "space_group": "R-3m", "share_of_atoms": 0.538, "formation_energy_eV_per_atom": -3.954, "structure_is_from": "our own calculations"}, {"formula": "NiO", "space_group": "Fm-3m", "share_of_atoms": 0.462, "formation_energy_eV_per_atom": -1.234, "structure_is_from": "the Materials Project"}], "energy_above_that_mixture_meV_per_atom": 128}, "structure": {"cell": {"a": 9.327, "b": 6.841, "c": 4.956, "beta": 91.13}, "sites": [["Ni", "2a", 0, 0, 0], ["Ni", "4h", 0, 0.2239, 0.5], ["Pa", "4i", 0.3066, 0, 0.0668], ["O", "4i", 0.1198, 0, 0.3304], ["O", "4i", 0.4416, 0, 0.7331], ["O", "8j", 0.1407, 0.2002, 0.8296]], "relaxed_in": "r²SCAN+U (U = 2.4 eV on Ni)", "before_relaxation": {"source": "a calculated one from the Alexandria database", "space_group": "C2/m", "cell": {"a": 9.366, "b": 6.866, "c": 5.026, "beta": 90.8}, "sites": [["Ni", "2a", 0, 0, 0], ["Ni", "4h", 0, 0.2248, 0.5], ["Pa", "4i", 0.306, 0, 0.0625], ["O", "4i", 0.1205, 0, 0.3274], ["O", "4i", 0.4448, 0, 0.7354], ["O", "8j", 0.1424, 0.2004, 0.8289]]}}, "notes_on_the_results": {"notes": ["Through its 6 O, Ni1 shares faces with 2 Pa, edges with 4 Ni, and corners with 4 Pa. Through its 6 O, Ni2 shares edges with 4 Ni and 2 Pa, and corners with 6 Pa. Through its 7 O, Pa shares a face with 1 Ni, edges with 2 Ni and 3 Pa, and corners with 8 Ni.", "The relaxed crystal is itself among the listed phases, one from Alexandria.", "Occupations of the d shells' natural orbitals, out of 1 for each spin, with U = 2.4 eV on Ni: Ni1, majority 1.00 × 2, 0.99 × 2, 0.98 and minority 1.00 × 2, 0.97, 0.20, 0.15; Ni2, majority 1.00 × 3, 0.99 × 2 and minority 1.00, 0.99 × 2, 0.14, 0.13."]}, "run_times": {"relaxation_and_ground_state": ["The learned potential PET-OMat, first guess at the structure, which DFT may not use (13 atoms): 13 s on 4 vCPUs (AMD EPYC).", "r²SCAN+U single point, 10 runs: from 25 s (13 atoms, 60 k-points, light settings) to 2.3 min (13 atoms, 240 k-points, spin-polarised) on 4 vCPUs, summing to 11 min.", "r²SCAN+U single point, 9 runs (26 atoms, spin-polarised, light settings): from 12 s to 32 s (both of those: 32 k-points) on 16 vCPUs, summing to 3.1 min.", "r²SCAN+U single point (26 atoms, 120 k-points, spin-polarised): 22 s on one H100 GPU.", "r²SCAN+U relaxation (13 atoms, 72 k-points, spin-polarised, 8 steps): 3.1 min on 4 vCPUs (Intel Xeon 6975P-C).", "r²SCAN+U single point with band energies (26 atoms, 120 k-points, bands at 110 k-points, spin-polarised): 2.4 min on 16 vCPUs (AMD EPYC).", "r²SCAN+U single point with band energies (26 atoms, 120 k-points, bands at 16 k-points, spin-polarised): 19 s on one H100 GPU.", "r²SCAN+U single point with band energies (26 atoms, 24 k-points, bands at 12 k-points, spin-polarised): 6.0 min on 4 vCPUs (Intel Xeon Platinum 8259CL).", "r²SCAN+U+SOC single point with band energies (26 atoms, 24 k-points, bands at 12 k-points): 23 min on 4 vCPUs (AMD EPYC).", "r²SCAN+U+SOC single point with band energies (26 atoms, 24 k-points, with a search for the band edges over many further k-points): 3.5 min on one H100 GPU.", "Together these used 4.3 vCPU-hours and 4.1 min of an H100."]}}